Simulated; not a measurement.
{"formula": "Ba4Ru3O10", "space_group": "Cmce", "property": "relaxed structure and ground state", "method": {"name": "PBE", "program": "dft", "in_general": "The crystal is relaxed with density functional theory in a plane-wave PAW code, using PBE, a GGA functional, with spin. DFT starts from a learned potential's guess (PET-MAD or PET-OMat) where that lies near the starting structure, and from the starting structure too where the guess goes far. A few collinear magnetic orders are tried wherever a moment survives, and the relaxation keeps the starting symmetry unless such an order lowers it. All this is at 0 K, for perfectly ordered crystals, without zero-point energy, spin–orbit coupling, a Hubbard U or long-range dispersion forces."}, "structure": {"cell": {"a": 5.808, "b": 13.323, "c": 13.228}, "sites": [["Ba", "8f", 0, 0.0361, 0.3609], ["Ba", "8f", 0, 0.2394, 0.1105], ["Ru", "4a", 0, 0, 0], ["Ru", "8f", 0, 0.1238, 0.8498], ["O", "8e", 0.25, 0.3776, 0.25], ["O", "8f", 0, 0.0352, 0.1519], ["O", "8f", 0, 0.2307, 0.3533], ["O", "16g", 0.2287, 0.1104, 0.9637]], "relaxed_in": "PBE", "starting_structure": "a calculated one from the Materials Project", "before_relaxation": {"space_group": "Cmce", "cell": {"a": 5.823, "b": 13.325, "c": 13.107}, "sites": [["Ba", "8f", 0, 0.0352, 0.3616], ["Ba", "8f", 0, 0.2403, 0.1118], ["Ru", "4a", 0, 0, 0], ["Ru", "8f", 0, 0.1233, 0.8515], ["O", "8e", 0.25, 0.3796, 0.25], ["O", "8f", 0, 0.034, 0.1518], ["O", "8f", 0, 0.2334, 0.353], ["O", "16g", 0.2308, 0.1099, 0.9651]]}}, "values": {"volume_Å3_per_atom": 15.05, "density_g_per_cm3": 6.57, "formation_energy_eV_per_atom": -1.92, "band_gap_eV": 0.15, "least_direct_gap_eV": 0.19, "magnetic_order": "antiferromagnetic", "net_spin_moment_μB_per_formula_unit": 0.0, "largest_atomic_spin_moment_μB": 0.81}, "notes_on_the_results": {"notes": ["Relaxed Ba₄Ru₃O₁₀: space group Cmce, 34 atoms in the primitive cell, 15.05 Å³ per atom, 6.57 g/cm³", "Neighbours: Ba1 has 10 O at 2.60 to 2.97 Å. Ba2 has 10 O at 2.73 to 3.21 Å [1 more O at 3.43 Å]. Ru1 has 6 O (4 at 2.04 and 2 at 2.06 Å) and 2 Ru at 2.58 Å [RuO₆ octahedron, angles 81 to 99°]. Ru2 has 6 O at 1.94 to 2.12 Å and 1 Ru at 2.58 Å [RuO₆ octahedron, angles 82 to 95°]. O1 has 2 Ru at 1.96 Å (179° apart) and 4 Ba (2 at 2.95 and 2 at 2.98 Å). O2 and O4 have 2 Ru at 2.02 to 2.12 Å (76 to 79° apart) and 4 Ba at 2.73 to 2.97 Å. O3 has 1 Ru at 1.94 Å and 4 Ba (1 at 2.60, 2 at 2.95 and 1 at 3.21 Å). The shortest Ba–Ru distance is 3.47 Å and Ba–Ba 3.80 Å.", "Formation energy: −1.920 eV per atom, from bcc Ba (space group Im-3m), hcp Ru (space group P6_3/mmc) and O₂ molecules.", "Magnetism: antiferromagnetic, with no net moment. Spins are opposed in all of the Ru2–Ru2 pairs at 3.92 Å and in all at 5.17 Å. The spins form alternating (001) layers, 2.6 to 4.0 Å apart. The pairs that O bridges at over 140° are Ru–O–Ru at 3.92 Å (179°), all opposed. The moments within atomic spheres, whose radii are about 0.4 of each atom's shortest bond and so grow with it, are Ru2 ±0.81, O2 ±0.04, O3 ±0.13, O4 ±0.06 μB.", "This is the lowest state found from 20 collinear starts. On the structure relaxed from parallel spins, rougher runs with fewer k-points give the states these energies in meV per magnetic atom, by the share of pairs that are opposed: this order (all of Ru2–Ru2 at 3.91 Å, all at 5.14 Å and all at 5.99 Å), −18.9; parallel, 0; all of Ru1–Ru2 at 2.57 Å, none of Ru2–Ru2 at 3.91 Å, none at 5.14 Å and all at 5.99 Å, +1.8. With each relaxed and with the full k-points, this state lies 30 meV per magnetic atom below parallel spins. The list leaves out further states, from +2.6 up. The atoms that count as magnetic here are 2/3 of the Ru.", "Band gap (PBE): 0.15 eV, indirect, from a point near k = (0.3, 0.99, 0) to a point near k = (0.44, 0, 0). At their nearest, the two edges' k-points lie 0.29 Å⁻¹ apart. The least direct gap is 0.19 eV, at a point near k = (0.35, 0.14, 0). Here k is in the reciprocal axes of the conventional cell."]}, "run_times": {"this_calculation": ["The learned potential PET-MAD, first guess at the structure, which DFT may not use (34 atoms): 12 s on 4 vCPUs (AMD EPYC).", "PBE single point, 2 runs (34 atoms): 47 s (48 k-points, light settings) and 76 s (24 k-points, spin-polarised) on 4 vCPUs (Intel Xeon).", "PBE single point, 21 runs (spin-polarised): from 11 s to 90 s (both of those: 34 atoms, 48 k-points, light settings) on 16 vCPUs, summing to 11 min.", "PBE relaxation, 2 runs (34 atoms, 80 k-points, spin-polarised): 69 s (7 steps) and 90 s (8 steps) on 16 vCPUs (AMD EPYC).", "PBE single point with band energies, 3 runs (34 atoms, 80 k-points, spin-polarised): from 39 s (bands at 10 k-points) to 75 s (bands at 44 k-points) on 16 vCPUs (AMD EPYC), summing to 3.0 min.", "Together these used 4.6 vCPU-hours."]}}